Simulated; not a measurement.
{"formula": "CaCu(AsO4)(OH)", "space_group": "P2_12_12_1", "property": "relaxed structure and formation energy", "method": {"name": "r²SCAN", "program": "dft", "known_error": "On oxides and halides in our tests, it missed measured formation enthalpies by 0.07 eV per atom and volumes by 1% on average. Its competing phases and elements may have used any of our builds. Put on one zero, their energies agreed within 0.13 meV per atom in nine of ten, but about one magnetic run in fifty ended in another state."}, "notes": ["The hull is built from a list of measured and predicted phases of these elements, in the same method. Most of those were relaxed by a learned potential and then loosely by DFT, which in a few left the potential's cell as it was.", "In our tests the cohesive energies of 22 transition metals missed by 0.4 eV per atom on average, and a compound carries its elements' errors in proportion.", "A label such as O1 counts that element's sites, in the structure's order.", "Our list of phases has no other structure of this formula, so none was compared.", "Its gap is called direct or indirect in the zone of the magnetic cell, which is twice as large as the crystal's primitive cell and folds its bands.", "r²SCAN can choose the wrong magnetic order, or give one to a crystal that really has none."], "caution": "Some of these results are doubtful; see the notes after them.", "values": {"formation_energy_eV_per_atom": -1.757, "energy_above_hull_meV_per_atom": 0, "cohesive_energy_eV_per_atom": 4.58, "band_gap_eV": 1.33, "gap_is_direct": true, "least_direct_gap_eV": 1.33, "density_g_per_cm3": 4.34, "volume_Å3_per_atom": 11.04, "magnetic_order": "antiferromagnetic", "kind_of_order_is_decided_in_this_method": true, "net_moment_μB_per_formula_unit": 0.0, "dimensions_of_bonding": 3, "is_polar": false, "nearest_neighbours_Å": {"H–O": 0.99, "As–O": 1.68, "Cu–O": 1.89, "Ca–O": 2.38}, "neighbours": {"Ca": "8 O at 2.38 to 2.60 Å", "Cu": "6 O (4 at 1.89 to 2.05 and 2 at 2.33 to 2.46 Å) [CuO₆ octahedron, uneven bonds, angles 84 to 98°]", "H": "1 O at 0.99 Å, facing 1 O at 1.68 Å (O–H···O 169°)", "As": "4 O (1 at 1.68, 2 at 1.69 and 1 at 1.74 Å) [AsO₄ tetrahedron, angles 102 to 116°]", "O1": "1 H at 0.99 Å, 2 Cu at 1.89 Å (Cu–O–Cu 101°) and 1 Ca at 2.38 Å", "O2": "1 As at 1.74 Å, 2 Cu at 2.05 Å and 1 Ca at 2.54 Å", "O3": "1 H at 1.68 Å (bonded to another atom), 1 As at 1.69 Å and 2 Ca at 2.54 and 2.60 Å", "O4 and O5": "1 As at 1.68 to 1.69 Å, 1 Cu at 2.33 to 2.46 Å and 2 Ca at 2.39 to 2.57 Å"}, "shortest_distances_of_other_pairs_Å": {"Cu–Cu": 2.91, "Ca–Cu": 3.4, "Ca–Ca": 3.92}, "lowest_mixture_of_other_formulas": [{"formula": "Ca2Cu(AsO4)2·2H2O", "space_group": "P2_1/c", "share_of_atoms": 0.487, "formation_energy_eV_per_atom": -1.742, "structure_is_from": "the Materials Project"}, {"formula": "Ca5(AsO4)3(OH)", "space_group": "P6_3", "share_of_atoms": 0.188, "formation_energy_eV_per_atom": -2.474, "structure_is_from": "the Materials Project"}, {"formula": "CuO", "space_group": "C2/c", "share_of_atoms": 0.171, "formation_energy_eV_per_atom": -0.771, "structure_is_from": "the Materials Project"}, {"formula": "CaAs2O6", "space_group": "P-31m", "share_of_atoms": 0.154, "formation_energy_eV_per_atom": -1.935, "structure_is_from": "the Materials Project"}], "energy_above_that_mixture_meV_per_atom": -13}, "measured": ["Measured at an unlisted temperature: a = 5.815 Å, b = 7.382 Å and c = 9.214 Å (Henderson et al., Acta Crystallographica E, 2008; COD 2219454). The relaxed volume is 0.5% larger. In the measured cell, the relaxed fractional coordinates put every atom but H within 0.05 Å of its measured place, and every H within 0.30 Å. A measured place of H is often rough, above all where it was found with X-rays, which hardly see H and put it too near the atom that it is bonded to.", "Measured: density 4.33 g/cm³ (higginsite, single crystal).", "Measured: density 4.227 g/cm³ (staszicite).", "Measured: density 4.33 g/cm³ (conichalcite, single crystal, natural crystal, minor V for As).", "Measured: volume 10.99 Å³/atom (293 K, diffraction)."], "structure": {"cell": {"a": 5.81, "b": 7.35, "c": 9.311}, "sites": [["Ca", "4a", 0.0212, 0.1335, 0.1772], ["Cu", "4a", 0.2509, 0.2542, 0.499], ["H", "4a", -0.0146, 0.4915, 0.0185], ["As", "4a", 0.0157, 0.6178, 0.6661], ["O", "4a", 0.0036, 0.11, 0.4322], ["O", "4a", 0.0038, 0.9371, 0.9533], ["O", "4a", 0.0881, 0.7907, 0.5554], ["O", "4a", 0.2363, 0.1387, 0.7464], ["O", "4a", 0.2437, 0.5995, 0.7776]], "relaxed_in": "r²SCAN", "before_relaxation": {"source": "a measured one from the Crystallography Open Database", "space_group": "P2_12_12_1", "cell": {"a": 5.815, "b": 7.382, "c": 9.214}, "sites": [["Ca", "4a", 0.0204, 0.1327, 0.1766], ["Cu", "4a", 0.25, 0.2542, 0.5003], ["H", "4a", 0.018, 0.521, 0.01], ["As", "4a", 0.0144, 0.6173, 0.6688], ["O", "4a", 0.0039, 0.1112, 0.4322], ["O", "4a", 0.005, 0.9384, 0.9485], ["O", "4a", 0.0813, 0.7895, 0.5574], ["O", "4a", 0.2353, 0.1385, 0.7422], ["O", "4a", 0.2427, 0.6014, 0.7795]]}}, "notes_on_the_results": {"notes": ["DFT reaches this structure both by itself and after a learned potential has taken the relaxation's first steps. No distortion of lower symmetry was looked for, except any that an order of spins or orbitals brings, so the crystal may be unstable against one.", "Through its 8 O, Ca shares edges with 2 Ca, 4 Cu and 2 As, and corners with 2 Ca and 3 As. Through its 6 O, Cu shares edges with 4 Ca and 2 Cu, and corners with 4 As. Through its 4 O, As shares edges with 2 Ca, and corners with 3 Ca and 4 Cu.", "The formation energy is relative to fcc Ca, fcc Cu, H₂ molecules, black As (not its usual form) and O₂ molecules.", "The relaxed crystal is itself among the listed phases, one from the Materials Project, and the Materials Project or the COD lists a sample in its space group.", "Without a U, the gap in r²SCAN of a compound with moments on an open d shell can be several times too narrow."]}, "run_times": {"relaxation_and_ground_state": ["The learned potential PET-MAD, first guess at the structure, which DFT may not use (36 atoms): 16 s on 4 vCPUs (AMD EPYC).", "r²SCAN single point, 4 runs (36 atoms, 24 k-points): from 17 s (light settings) to 42 s (spin-polarised) on 4 vCPUs (AMD EPYC), summing to 2.3 min.", "r²SCAN single point, 19 runs (spin-polarised): from 13 s (36 atoms, 32 k-points, light settings) to 82 s (72 atoms, 64 k-points) on 16 vCPUs (AMD EPYC), summing to 8.9 min.", "r²SCAN relaxation, 3 runs (spin-polarised): from 32 s (36 atoms, 24 k-points, 6 steps) to 70 s (72 atoms, 16 k-points, 7 steps) on 16 vCPUs (AMD EPYC), summing to 2.4 min.", "r²SCAN single point with band energies, 2 runs (72 atoms, 64 k-points, spin-polarised): 87 s (bands at 6 k-points) and 3.6 min (bands at 59 k-points) on 16 vCPUs (AMD EPYC).", "Together these used 4.5 vCPU-hours."]}}